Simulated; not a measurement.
{"formula": "Ta3N5", "space_group": "Cmcm", "property": "surface energy and band edges", "of": {"face": "(1 1 0)", "termination": "2 N, with N at 0.26 Å beneath it as cut"}, "method": {"name": "r²SCAN on a slab, with HSE06 for the band edges that are marked so", "program": "dft", "known_error": "In our tests on ten faces, ionisation energies were on average 0.4 eV off in HSE06 and 0.8 in r²SCAN, and up to 1.1 and 1.7 too low (MgO), and seven faces' affinities 0.3 and 0.4 eV off on average, and up to 0.9 and 1.2; the surface energy is untested."}, "notes": ["The band edges are the crystal's own, and leave out the face's states in the gap.", "The cut breaks 10.6 Ta–N (2.03 to 2.05 Å) bonds per nm², for the two new faces together.", "The slab is bare and stoichiometric. A learned potential (PET-OMat) chose its cut and starting positions, from which r²SCAN relaxed it, with its middle held. A reconstruction may have been missed.", "The values leave out spin–orbit coupling.", "The remaining notes are on the crystal's structure and ground state.", "The gap in r²SCAN is typically 20 to 30% too narrow, by our tests."], "values": {"surface_energy_J_per_m2": 1.26, "ionisation_energy_eV": 5.83, "electron_affinity_eV": 4.23, "ionisation_energy_hse06_eV": 6.27, "electron_affinity_hse06_eV": 4.0, "gap_at_face_eV": 1.46, "filled_surface_states_above_valence_top_eV": 0.14, "tensile_surface_stress_averaged_over_directions_N_per_m": 2.4, "outer_atoms_move_out_from_slab_middle_A": {"N": 0.0}}, "measured": ["Measured on Ta3N5 (orthorhombic, Cmcm): ionisation energy 6.2 eV (nanostructure, UPS)."], "structure": {"cell": {"a": 3.873, "b": 10.261, "c": 10.296}, "sites": [["Ta", "4c", 0, 0.1968, 0.25], ["Ta", "8f", 0, 0.1333, 0.56], ["N", "4c", 0, 0.763, 0.25], ["N", "8f", 0, 0.047, 0.1188], ["N", "8f", 0, 0.3079, 0.0741]], "relaxed_in": "r²SCAN", "starting_structure": "a measured one from the Crystallography Open Database", "slab": {"atoms": 80, "thickness_A": 18.1, "surface_cell": {"a": 5.48, "b": 10.3, "gamma": 90.0}}}, "ground_state": {"method": "r²SCAN", "program": "dft", "energy_above_hull_meV_per_atom": 0, "magnetic_order": "none"}, "run_times": {"this_property": ["The learned potential PET-OMat, first guess at the structure, which DFT may not use (16 atoms): 11 s on 4 vCPUs (AMD EPYC).", "The learned potential PET-OMat, screening and relaxations of candidate slabs, 3 runs (at most 128 atoms): from 46 s (1 face) to 5.2 min (15 faces) on 16 vCPUs, summing to 7.0 min.", "r²SCAN relaxation in a fixed cell, 6 runs (cell with vacuum): from 48 s (48 atoms, 6 k-points, 6 steps) to 7.4 min (144 atoms, 4 k-points, 5 steps) on 16 vCPUs (AMD EPYC), summing to 21 min.", "r²SCAN single point, 6 runs (cell with vacuum): from 18 s (48 atoms, 8 k-points) to 3.5 min (144 atoms, 4 k-points) on 16 vCPUs, summing to 8.0 min.", "r²SCAN single point, 6 runs: from 6 s (16 atoms, 56 k-points) to 32 s (32 atoms, 12 k-points, cell with vacuum) on 4 vCPUs (AMD EPYC), summing to 1.8 min.", "r²SCAN single point with band energies, 3 runs (cell with vacuum): from 97 s (80 atoms, 8 k-points, bands at 18 k-points) to 8.7 min (144 atoms, 4 k-points, bands at 12 k-points) on 16 vCPUs (AMD EPYC), summing to 15 min.", "r²SCAN single point with band energies, 2 runs (16 atoms, bands at 1 k-point): 4 s (48 k-points) and 5 s (81 k-points) on 4 vCPUs (AMD EPYC).", "HSE06 single point with band energies (16 atoms, 81 k-points, bands at 7 k-points): 86 s on 16 vCPUs (AMD EPYC).", "HSE06 single point, 2 runs (cell with vacuum): 3.6 min (32 atoms, 8 k-points) and 17 min (48 atoms, 6 k-points) on 16 vCPUs (AMD EPYC).", "HSE06 single point (96 atoms, 4 k-points, cell with vacuum): 37 min on 32 vCPUs (AMD EPYC).", "Together these used 39 vCPU-hours.", "These runs were for 3 cuts of its faces together."]}}